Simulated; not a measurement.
{"material": "amorphous SiO₂/largely crystalline HfO₂ with an oxide layer of 50% La and 50% Pr", "family": "dipole layers between amorphous silica and largely crystalline hafnia", "design": {"dopant": "Pr", "codopant": "La", "share": 50}, "added_cations_1e14_per_cm2": {"La": 3.63, "Pr": 3.63}, "method": "Learned potentials made this structure. NEP89 quenched the two films, and PET-MAD relaxed them, and then, with every mass set to 25 u, melted the middle of the stack at 5000 K, held it at 3200 K for 4.5 ps, cooled it to 1400 K in 9 ps and then to 100 K, and relaxed it. r²SCAN in our DFT code at 500 eV (PAW, Γ point, dipole correction) then relaxed it for up to 12 steps, towards 0.12 eV/Å. Atoms tagged 0 stayed where the potentials put them, and those tagged 2 moved as one body. The undoped stacks' and crystalline oxides' values were calculated beforehand in our DFT code, with the same PAW files. A threshold shift is the vacuum step of a blank, which is the same stack with a layer of HfO₂, less this stack's. The learned potential is poor for open 4f shells, so it melted La in place of Pr, and only the DFT relaxation tells the two apart. There Pr is trivalent, with its 4f electrons held in the core, so their levels are left out of the gap.", "check_against_measurements": "This method missed its check: for six elements, differences between mean shifts were 0.32 V off, where 0.25 was allowed and predicting no change gives 0.44. That supports a large change's direction, and not its size. The other quantities are unchecked. No measured shift was compared for Pr.", "limits": "There is no silicon channel, gate metal or fixed charge, and the layer was put at the interface by hand. The potentials have no explicit long-range electrostatics. PET-MAD's energies favour large dipoles more than r²SCAN's do, so it probably exaggerates differences between layers. The slab's free faces can set its gap. The melt's height is fixed by an assumed volume for each oxide, which the added thickness mostly repeats.", "note": "This is one small glass. Its step scatters from glass to glass by 0.6 to 1.2 V, depending on the layer, so only the mean of many is a prediction. A state's shares are as our DFT code divides it among the atoms, and another division would give other shares.", "caution": "Some of these results are doubtful; see the notes after them.", "zero_of_the_shifts": "The blank only adds HfO₂ to HfO₂, which should shift nothing, yet its vacuum step lies 0.26 ± 0.05 V from that of the stack with no layer, for an unknown cause. So the zero of these shifts is unsure by about that much, and those from the blank were mostly more negative than the measured ones.", "threshold_shift_of_all_cells_V": {"mean": -0.665, "standard_error": 0.074, "cells": 126, "mean_from_the_stack_with_no_layer": -0.4}, "r2SCAN": {"vacuum_step_hafnia_less_silica_eV": -1.165, "slab_gap_eV": 3.835, "highest_filled_state_shares": {"O": 0.94, "Si": 0.0, "Hf": 0.03, "La": 0.02, "Pr": 0.0}, "lowest_empty_state_shares": {"O": 0.4, "Si": 0.0, "Hf": 0.57, "La": 0.0, "Pr": 0.03}, "threshold_shift_V": 0.074, "largest_force_left_eV_per_angstrom": 0.096, "dopants": {"La": {"effective_coordination_number": 5.7, "oxygen_bond_angstrom": 2.438, "share_of_its_oxygens_on_Si": 0.36, "share_of_its_oxygens_on_Hf": 0.77}, "Pr": {"effective_coordination_number": 5.92, "oxygen_bond_angstrom": 2.423, "share_of_its_oxygens_on_Si": 0.5, "share_of_its_oxygens_on_Hf": 0.55}}, "Si_O_Si_bridges": 40, "oxygens_on_one_Si": 16, "O_O_bonds": 0}, "structure_from_the_learned_potentials": {"cell_angstrom": [10.5, 10.5, 30.0], "elements": "O O O Si O O Si Si O O O O O O Si O O Si Si O O O Si O O Si Si Si Si O O O Si Si O O O O O O O O O Si O Si O O O O O O Si Si Si O Si O Si O Si O O Si O Si Si O O O O O O O Hf Hf O O O Hf O O O Hf O Hf Hf O O O O Hf O Hf O O Hf O Hf O Hf O O Hf O Hf O O O O O O Hf O O O O Hf Hf Hf O O O O O Hf O Hf O O O Hf Hf Hf O O Hf O Hf O O O O O O La O La Pr Pr La O La Pr O Pr O O O O O O O O", "tags": "01010100010011000111100111110000001010000111001100110011100000001111001121211112211112222111111121111222212212222111221122211112121121122122112111111111111111111111", "positions_angstrom": [[1.491, 1.993, 8.963], [2.455, 3.835, 10.704], [9.067, 2.102, 5.457], [6.559, 9.152, 11.077], [9.126, 8.83, 7.615], [4.326, 7.198, 12.534], [10.117, 4.784, 8.339], [3.852, 3.66, 6.626], [1.049, 8.034, 7.682], [5.333, 8.595, 10.144], [8.272, 7.332, 5.614], [5.706, 0.946, 8.184], [7.488, 2.339, 9.669], [0.268, 10.191, 8.938], [5.2, 6.271, 7.241], [8.322, 10.027, 5.42], [3.523, 3.583, 8.186], [0.657, 0.918, 9.854], [10.406, 3.877, 15.528], [9.749, 6.478, 12.209], [8.824, 4.015, 15.048], [2.605, 4.09, 5.714], [10.39, 8.672, 8.617], [1.413, 0.28, 11.131], [7.752, 8.028, 11.244], [8.789, 2.92, 10.429], [7.992, 0.032, 16.95], [9.343, 7.792, 11.384], [1.323, 4.971, 6.088], [8.034, 4.657, 5.811], [4.728, 7.453, 6.235], [4.507, 6.543, 8.688], [7.152, 0.854, 8.935], [3.943, 8.838, 6.531], [2.842, 7.638, 10.316], [4.949, 4.838, 6.536], [9.714, 4.327, 9.882], [9.481, 3.463, 7.635], [6.614, 1.457, 5.738], [8.233, 0.871, 7.716], [0.058, 4.29, 5.349], [7.276, 10.256, 10.07], [0.134, 4.19, 17.109], [4.091, 7.962, 9.347], [1.112, 4.947, 7.717], [1.286, 8.006, 6.069], [9.909, 1.747, 10.425], [3.776, 1.914, 10.414], [4.82, 10.1, 6.104], [6.773, 6.34, 7.502], [8.593, 3.302, 11.977], [10.065, 7.772, 9.906], [9.26, 3.594, 6.018], [5.319, 1.043, 6.594], [2.822, 2.83, 9.42], [6.094, 9.727, 12.492], [3.451, 2.844, 11.762], [9.29, 6.03, 7.7], [9.034, 8.709, 5.99], [0.013, 8.662, 5.341], [8.076, 6.075, 6.618], [2.578, 8.879, 5.68], [1.52, 6.485, 5.592], [8.101, 0.973, 6.093], [7.353, 0.903, 15.756], [2.874, 7.324, 11.905], [0.99, 9.838, 12.375], [10.051, 9.072, 12.163], [3.565, 8.89, 8.11], [4.25, 2.17, 6.198], [4.715, 3.457, 12.482], [9.536, 9.973, 16.8], [6.91, 5.477, 23.953], [9.691, 9.214, 19.39], [4.198, 5.714, 24.053], [3.596, 5.239, 20.113], [2.96, 6.898, 21.167], [7.055, 9.238, 17.378], [1.921, 3.958, 20.55], [4.314, 1.812, 24.092], [8.222, 0.363, 24.094], [4.355, 9.228, 19.427], [7.358, 4.0, 20.811], [7.425, 5.64, 15.378], [4.533, 3.495, 19.784], [6.979, 7.405, 23.266], [1.416, 3.67, 22.483], [5.276, 7.427, 24.485], [10.496, 3.594, 24.072], [7.484, 7.479, 19.585], [2.108, 8.644, 12.564], [7.857, 2.138, 19.83], [7.271, 6.096, 17.29], [2.092, 1.51, 14.731], [8.362, 1.476, 21.733], [2.31, 2.4, 12.848], [9.572, 9.185, 23.888], [4.328, 1.064, 17.996], [9.151, 7.787, 20.718], [0.739, 4.855, 14.512], [7.258, 5.326, 19.177], [8.038, 8.163, 24.659], [8.325, 6.287, 22.121], [9.188, 5.214, 23.646], [5.705, 2.061, 22.659], [10.474, 0.446, 18.658], [2.728, 2.221, 23.01], [4.908, 5.501, 22.238], [1.508, 0.023, 20.303], [2.344, 5.127, 23.489], [2.993, 0.103, 24.252], [8.497, 9.118, 22.177], [6.4, 3.983, 22.504], [5.946, 6.607, 14.586], [3.328, 9.697, 21.882], [0.618, 7.525, 20.774], [10.271, 6.874, 24.132], [4.187, 9.041, 23.722], [3.238, 10.064, 17.315], [5.741, 8.152, 18.524], [4.645, 3.762, 24.567], [5.506, 0.122, 24.212], [8.033, 3.401, 23.551], [7.138, 3.484, 18.38], [2.172, 8.482, 18.248], [2.384, 8.608, 20.226], [10.053, 2.458, 19.353], [9.399, 1.906, 23.429], [2.916, 7.149, 14.97], [0.22, 0.457, 24.039], [9.365, 5.647, 19.309], [0.421, 4.366, 19.045], [6.842, 0.221, 22.586], [2.784, 6.783, 16.952], [3.967, 5.217, 16.574], [2.891, 7.455, 23.948], [1.701, 0.325, 22.519], [4.437, 8.212, 16.955], [1.308, 6.932, 22.741], [5.812, 8.876, 22.319], [0.43, 1.921, 22.022], [0.099, 5.233, 22.122], [0.85, 8.901, 22.855], [6.39, 0.832, 20.424], [0.815, 6.97, 16.553], [9.342, 7.656, 17.4], [5.253, 6.195, 19.198], [7.38, 2.372, 13.966], [0.592, 7.276, 14.3], [4.877, 8.631, 14.272], [4.074, 5.081, 14.178], [3.302, 10.377, 15.365], [4.948, 3.201, 17.088], [4.194, 1.246, 20.245], [8.323, 0.907, 18.312], [0.422, 4.402, 12.192], [6.216, 3.896, 15.061], [0.948, 0.054, 13.777], [2.021, 6.053, 12.414], [3.448, 2.777, 15.376], [2.204, 5.534, 18.652], [1.528, 0.615, 17.458], [0.352, 2.36, 15.201], [8.88, 6.982, 15.206]]}, "structure_after_r2SCAN": {"cell_angstrom": [10.5, 10.5, 30.0], "elements": "O O O Si O O Si Si O O O O O O Si O O Si Si O O O Si O O Si Si Si Si O O O Si Si O O O O O O O O O Si O Si O O O O O O Si Si Si O Si O Si O Si O O Si O Si Si O O O O O O O Hf Hf O O O Hf O O O Hf O Hf Hf O O O O Hf O Hf O O Hf O Hf O Hf O O Hf O Hf O O O O O O Hf O O O O Hf Hf Hf O O O O O Hf O Hf O O O Hf Hf Hf O O Hf O Hf O O O O O O La O La Pr Pr La O La Pr O Pr O O O O O O O O", "tags": "01010100010011000111100111110000001010000111001100110011100000001111001121211112211112222111111121111222212212222111221122211112121121122122112111111111111111111111", "positions_angstrom": [[1.491, 1.993, 8.963], [2.415, 3.951, 10.67], [9.067, 2.102, 5.457], [6.532, 9.199, 11.07], [9.126, 8.83, 7.615], [4.292, 7.309, 12.481], [10.117, 4.784, 8.339], [3.852, 3.66, 6.626], [1.049, 8.034, 7.682], [5.367, 8.579, 10.105], [8.272, 7.332, 5.614], [5.706, 0.946, 8.184], [7.48, 2.351, 9.666], [0.268, 10.192, 8.954], [5.2, 6.271, 7.241], [8.322, 10.027, 5.42], [3.523, 3.583, 8.186], [0.635, 0.943, 9.848], [10.262, 4.251, 15.465], [9.694, 6.545, 12.223], [8.694, 4.49, 15.01], [2.605, 4.09, 5.714], [10.39, 8.672, 8.617], [1.43, 0.39, 11.13], [7.751, 8.132, 11.334], [8.783, 2.949, 10.42], [7.872, 0.648, 16.85], [9.341, 7.873, 11.41], [1.323, 4.971, 6.088], [8.034, 4.657, 5.811], [4.728, 7.453, 6.235], [4.507, 6.543, 8.688], [7.152, 0.854, 8.935], [3.943, 8.838, 6.531], [2.811, 7.73, 10.281], [4.949, 4.838, 6.536], [9.732, 4.341, 9.88], [9.481, 3.463, 7.635], [6.614, 1.457, 5.738], [8.233, 0.871, 7.716], [0.058, 4.29, 5.349], [7.295, 10.254, 10.05], [0.084, 4.611, 17.02], [4.097, 7.97, 9.34], [1.112, 4.947, 7.717], [1.286, 8.006, 6.069], [9.88, 1.76, 10.42], [3.746, 2.029, 10.492], [4.82, 10.1, 6.104], [6.773, 6.34, 7.502], [8.581, 3.391, 11.95], [10.033, 7.811, 9.922], [9.26, 3.594, 6.018], [5.319, 1.043, 6.594], [2.795, 2.878, 9.44], [5.979, 9.86, 12.404], [3.403, 3.012, 11.799], [9.29, 6.03, 7.7], [9.034, 8.709, 5.99], [0.013, 8.662, 5.341], [8.076, 6.075, 6.618], [2.578, 8.879, 5.68], [1.52, 6.485, 5.592], [8.101, 0.973, 6.093], [7.172, 1.458, 15.653], [2.838, 7.462, 11.874], [1.025, 10.0, 12.406], [10.129, 9.128, 12.193], [3.565, 8.89, 8.11], [4.25, 2.17, 6.198], [4.695, 3.585, 12.53], [9.423, 10.619, 16.667], [6.848, 6.153, 23.858], [9.645, 9.912, 19.272], [4.136, 6.39, 23.958], [3.541, 5.86, 20.06], [2.877, 7.551, 21.071], [6.969, 9.847, 17.304], [1.842, 4.592, 20.46], [4.252, 2.487, 23.997], [8.16, 1.038, 24.0], [4.285, 9.808, 19.275], [7.313, 4.634, 20.728], [7.341, 6.16, 15.343], [4.449, 4.096, 19.79], [6.917, 8.08, 23.171], [1.354, 4.346, 22.388], [5.214, 8.103, 24.391], [10.434, 4.27, 23.977], [7.439, 8.121, 19.486], [2.18, 8.834, 12.562], [7.83, 2.774, 19.739], [7.186, 6.747, 17.223], [1.952, 1.845, 14.848], [8.314, 2.145, 21.648], [2.217, 2.677, 12.873], [9.51, 9.86, 23.793], [4.193, 1.654, 17.952], [9.074, 8.505, 20.61], [0.666, 5.165, 14.453], [7.23, 5.95, 19.101], [7.976, 8.838, 24.564], [8.263, 6.963, 22.027], [9.126, 5.89, 23.551], [5.643, 2.737, 22.564], [10.41, 1.086, 18.443], [2.666, 2.896, 22.916], [4.846, 6.177, 22.143], [1.52, 0.706, 20.112], [2.282, 5.802, 23.395], [2.931, 0.779, 24.157], [8.435, 9.794, 22.082], [6.338, 4.658, 22.409], [5.844, 7.09, 14.596], [3.271, 10.382, 21.774], [0.533, 8.208, 20.688], [10.209, 7.55, 24.037], [4.125, 9.717, 23.627], [3.215, 10.587, 17.253], [5.679, 8.698, 18.402], [4.583, 4.437, 24.472], [5.444, 0.798, 24.117], [7.971, 4.077, 23.456], [7.071, 4.12, 18.301], [2.067, 9.062, 18.145], [2.292, 9.249, 20.108], [9.991, 3.043, 19.256], [9.337, 2.582, 23.334], [2.815, 7.509, 14.888], [0.158, 1.132, 23.945], [9.326, 6.25, 19.162], [0.371, 4.976, 18.931], [6.78, 0.897, 22.492], [2.689, 7.306, 16.877], [3.825, 5.688, 16.574], [2.829, 8.13, 23.853], [1.639, 1.0, 22.424], [4.351, 8.709, 16.856], [1.246, 7.608, 22.646], [5.751, 9.551, 22.224], [0.375, 2.586, 21.929], [0.034, 5.906, 22.027], [0.788, 9.576, 22.76], [6.37, 1.453, 20.344], [0.716, 7.464, 16.495], [9.258, 8.281, 17.243], [5.204, 6.776, 19.143], [7.083, 2.874, 13.844], [0.508, 7.478, 14.187], [4.644, 8.977, 14.152], [3.956, 5.423, 14.175], [3.343, 10.802, 15.304], [4.86, 3.733, 17.097], [4.153, 1.798, 20.195], [8.226, 1.561, 18.175], [0.404, 4.487, 12.198], [6.065, 4.436, 15.059], [0.983, 0.269, 13.779], [1.95, 6.224, 12.379], [3.276, 3.187, 15.378], [2.124, 6.153, 18.597], [1.465, 1.157, 17.146], [0.149, 2.729, 15.09], [8.803, 7.476, 15.106]]}, "notes_on_the_results": {"known_limit": "Where our DFT code holds a lanthanide's 4f shell in the core, it uses pslibrary's PAW files with an added f projector. That projector was set by agreement with VASP, so a repeat in VASP isn't wholly independent. "}, "run_times": ["melt and quench of 2 cells with the learned potential PET-MAD, 64 runs (164 atoms): 2,612 to 6,873 s each on 4 vCPUs (AMD EPYC, Intel Xeon).", "r²SCAN relaxation in our DFT code, 126 runs (164 atoms): 172 to 1,145 s each on 16 vCPUs (AMD EPYC, Intel Xeon).", "HSE06 single point in our DFT code, 4 runs (164 atoms): 485 to 807 s each on 16 vCPUs (AMD EPYC, Intel Xeon)."]}